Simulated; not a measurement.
{"formula": "Sc2GaAl", "space_group": "P4/mmm", "property": "electric field gradients and quadrupole couplings", "method": {"name": "r²SCAN", "program": "dft", "known_error": "In our tests on 74 crystals, 83 quadrupole couplings of various elements lay typically 10% from the measured ones, and within 25% four times in five, though small ones can be far off."}, "notes": ["The gradients are for atoms at rest. Vzz is the tensor's principal value of largest size. A coupling is the size of eQVzz/h, for the isotope's tabulated quadrupole moment Q (Stone, IAEA, INDC(NDS)-0833, 2021)."], "caution": "Some of these results are doubtful; see the notes after them.", "structure": {"cell": {"a": 3.35, "c": 6.736}, "sites": [["Sc", "2g", 0, 0, 0.2448], ["Ga", "1c", 0.5, 0.5, 0], ["Al", "1d", 0.5, 0.5, 0.5]], "relaxed_in": "r²SCAN", "starting_structure": "a calculated one from the Alexandria database"}, "values": {"sites": {"Sc": {"Vzz_1e21_V_per_m2": 0.01}, "Ga": {"Vzz_1e21_V_per_m2": -0.16, "asymmetry": 0.0, "isotope": "69Ga", "quadrupole_coupling_size_MHz": 0.652, "highest_NQR_line_MHz": 0.326}, "Al": {"Vzz_1e21_V_per_m2": 0.04, "asymmetry": 0.0, "Vzz_axis": "along c", "isotope": "27Al", "quadrupole_coupling_size_MHz": 0.144, "highest_NQR_line_MHz": 0.043}}}, "ground_state": {"method": "r²SCAN", "program": "dft", "energy_above_hull_meV_per_atom": 55, "magnetic_order": "none"}, "notes_on_the_results": {"notes": ["By Löwdin's projections, Al's p orbital along the axis of Vzz holds 0.81 electrons, and the two across it 0.83 each on average. These counts move charge from anions to cations, so they compare only between sites with like neighbours, and to about 0.03 electron. In our tests an imbalance of under 0.2 electron followed the gradient poorly.", "At Sc and Ga, a coarser mesh of k-points may change the gradient by up to a quarter, or by 0.04 × 10²¹ V/m² where it is small.", "At Sc the asymmetry comes out as 0.00, and 45Sc's coupling and highest NQR line as 0.074 and 0.016 MHz. Only Vzz is given as a value, and it shows only that the gradient is near zero, since in a metal so small a one may be mostly the k-mesh's noise."]}, "run_times": {"this_property": ["r²SCAN single point with electric field gradients (4 atoms, 13,520 k-points): 14 s on 16 vCPUs (AMD EPYC).", "r²SCAN single point with electric field gradients (4 atoms, 5,202 k-points): 15 s on 4 vCPUs (AMD EPYC).", "r²SCAN single point (4 atoms, 2,744 k-points): 15 s on 4 vCPUs (AMD EPYC).", "Together these used 5.7 vCPU-minutes."]}}